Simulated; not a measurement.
{"formula": "Sc3RuCu2", "space_group": "Cmmm", "property": "plasma frequency and Fermi velocity", "method": {"name": "r²SCAN", "program": "The DFT code and BoltzTraP2 26.3.1", "known_error": "In our tests on 28 metals, its plasma frequencies missed the measured ones by 13% in the median and were mostly too high, most of all in the magnets Fe and FeSn, at 1.7 and 2.6 times the measured."}, "notes": ["BoltzTraP2 interpolated the bands from 1197 irreducible k-points. The sums over the Fermi surface are at 300 K, without spin–orbit coupling. The plasma frequency is Drude's, unscreened. All electrons are taken to have one mean free path λ, which isn't calculated. Correlations that make electrons heavier are left out."], "structure": {"cell": {"a": 4.559, "b": 13.65, "c": 6.463}, "sites": [["Sc", "4k", 0, 0, 0.245], ["Sc", "8n", 0, 0.3311, 0.243], ["Ru", "4i", 0, 0.1651, 0], ["Cu", "2b", 0.5, 0, 0], ["Cu", "2c", 0.5, 0, 0.5], ["Cu", "4j", 0, 0.166, 0.5]], "relaxed_in": "r²SCAN", "starting_structure": "a calculated one from the Alexandria database"}, "values": {"plasma_frequency_eV": 4.16, "rms_fermi_velocity_1e5_m_per_s": 4.15, "resistivity_times_mean_free_path_1e-16_ohm_m2": 12.4, "lowest_plasma_frequency_eV": 4.05, "highest_plasma_frequency_eV": 4.24, "resistivity_times_mean_free_path_along_best_axis_1e-16_ohm_m2": 11.9, "resistivity_times_mean_free_path_along_worst_axis_1e-16_ohm_m2": 13.1}, "ground_state": {"method": "r²SCAN", "program": "dft", "energy_above_hull_meV_per_atom": 12, "magnetic_order": "none"}, "notes_on_the_results": {"notes": ["The plasma frequency is 4.24 eV along c, 4.20 along a and 4.05 along b, with a root mean square of 4.16. On their own k-mesh, these sums have 0.64 states per eV and atom at the Fermi level.", "The resistivity times λ is 11.9 × 10⁻¹⁶ Ω m² along c, 12.3 along a and 13.1 along b, with a harmonic mean of 12.4.", "The remaining notes are on the crystal's structure and ground state.", "The crystal lies 12 meV per atom above another structure of this formula, one from OQMD in space group P4/mmm."]}, "run_times": {"this_property": ["r²SCAN single point with band energies, 8 runs (12 atoms, 216 k-points): from 12 s (bands at 80 k-points) to 44 s (bands at 320 k-points) on 16 vCPUs (Intel Xeon), summing to 4.4 min.", "BoltzTraP2, band interpolation and Boltzmann transport, 4 runs (12 atoms, 6 bands): from 4 s (80 irreducible k-points) to 9 s (1,197 irreducible k-points) on 4 vCPUs (AMD EPYC), summing to 23 s.", "Together these used 72 vCPU-minutes."]}}